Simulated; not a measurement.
{"material": "amorphous SiO₂/largely crystalline HfO₂ with an oxide layer of 75% Ga and 25% Sm", "family": "dipole layers between amorphous silica and largely crystalline hafnia", "design": {"dopant": "Ga", "codopant": "Sm", "share": 25}, "added_cations_1e14_per_cm2": {"Ga": 5.44, "Sm": 1.81}, "method": "Learned potentials made this structure. NEP89 quenched the two films, and PET-MAD relaxed them, and then, with every mass set to 25 u, melted the middle of the stack at 5000 K, held it at 3200 K for 4.5 ps, cooled it to 1400 K in 9 ps and then to 100 K, and relaxed it. r²SCAN in our DFT code at 500 eV (PAW, Γ point, dipole correction) then relaxed it for up to 12 steps, towards 0.12 eV/Å. Atoms tagged 0 stayed where the potentials put them, and those tagged 2 moved as one body. The undoped stacks' and crystalline oxides' values were calculated beforehand in our DFT code, with the same PAW files. A threshold shift is the vacuum step of a blank, which is the same stack with a layer of HfO₂, less this stack's. The learned potential is poor for open 4f shells, so it melted Y in place of Sm, and only the DFT relaxation tells the two apart. There Sm is trivalent, with its 4f electrons held in the core, so their levels are left out of the gap.", "check_against_measurements": "This method missed its check: for six elements, differences between mean shifts were 0.32 V off, where 0.25 was allowed and predicting no change gives 0.44. That supports a large change's direction, and not its size. The other quantities are unchecked. No measured shift was compared for Ga. No measured shift was compared for Sm.", "limits": "There is no silicon channel, gate metal or fixed charge, and the layer was put at the interface by hand. The potentials have no explicit long-range electrostatics. PET-MAD's energies favour large dipoles more than r²SCAN's do, so it probably exaggerates differences between layers. The slab's free faces can set its gap. The melt's height is fixed by an assumed volume for each oxide, which the added thickness mostly repeats.", "note": "This is one small glass. Its step scatters from glass to glass by 0.6 to 1.2 V, depending on the layer, so only the mean of many is a prediction. A state's shares are as our DFT code divides it among the atoms, and another division would give other shares.", "caution": "Some of these results are doubtful; see the notes after them.", "zero_of_the_shifts": "The blank only adds HfO₂ to HfO₂, which should shift nothing, yet its vacuum step lies 0.26 ± 0.05 V from that of the stack with no layer, for an unknown cause. So the zero of these shifts is unsure by about that much, and those from the blank were mostly more negative than the measured ones. This layer's mean shift is negative from the blank and positive from the stack with no layer, so the calculation doesn't show which way it moves a threshold.", "threshold_shift_of_all_cells_V": {"mean": -0.118, "standard_error": 0.086, "cells": 127, "mean_from_the_stack_with_no_layer": 0.145}, "r2SCAN": {"vacuum_step_hafnia_less_silica_eV": -1.311, "slab_gap_eV": 4.188, "highest_filled_state_shares": {"O": 0.95, "Si": 0.0, "Hf": 0.05, "Ga": 0.0, "Sm": 0.0}, "lowest_empty_state_shares": {"O": 0.59, "Si": 0.08, "Hf": 0.12, "Ga": 0.18, "Sm": 0.03}, "threshold_shift_V": -0.633, "largest_force_left_eV_per_angstrom": 1.098, "dopants": {"Ga": {"effective_coordination_number": 4.33, "oxygen_bond_angstrom": 1.888, "share_of_its_oxygens_on_Si": 0.35, "share_of_its_oxygens_on_Hf": 0.78}, "Sm": {"effective_coordination_number": 5.1, "oxygen_bond_angstrom": 2.32, "share_of_its_oxygens_on_Si": 0.3, "share_of_its_oxygens_on_Hf": 0.8}}, "Si_O_Si_bridges": 42, "oxygens_on_one_Si": 12, "O_O_bonds": 0}, "structure_from_the_learned_potentials": {"cell_angstrom": [10.5, 10.5, 29.0], "elements": "O O O O O Si Si O Si Si Si Si O O O O O O Si O O O Si O Si Si O Si Si O O O O O O Si O O O O Si O O O O Si Si Si O O O Si Si Si O O O O O O O Si O O O Si O O Si Si O O Hf Hf O Hf Hf O Hf O O O O O Hf O O O O Hf O O Hf Hf Hf Hf Hf O Hf O O Hf Hf O O O O O O O O Hf O O Hf O Hf O O O O O Hf O O Hf O O O O O Hf O O O O Hf O Hf O O O Hf O O Ga O O O Ga Ga O Sm Ga O O O O O O O Ga Ga Sm", "tags": "11100010101011010011110001001100010111001110101101010011110111000111000021212112221112111112212111112221211122222222222121111112212221112112122211111111111111111111", "positions_angstrom": [[8.588, 10.426, 10.566], [1.711, 7.626, 10.234], [10.256, 0.593, 14.438], [3.056, 2.138, 5.406], [9.836, 2.84, 7.699], [6.588, 8.017, 8.656], [9.464, 6.659, 12.714], [6.633, 6.939, 7.452], [2.975, 8.232, 9.479], [5.746, 5.693, 6.964], [6.067, 3.206, 11.426], [9.728, 3.36, 6.145], [10.082, 8.36, 9.335], [5.06, 2.283, 12.381], [7.892, 8.933, 8.501], [3.194, 1.135, 10.93], [4.562, 0.267, 6.574], [6.863, 2.815, 7.639], [6.496, 6.458, 11.555], [1.453, 2.787, 12.166], [7.498, 2.393, 11.398], [6.578, 7.147, 10.067], [1.737, 2.535, 6.24], [1.404, 1.349, 7.316], [3.181, 6.99, 6.819], [0.316, 6.948, 9.796], [0.522, 5.616, 8.648], [4.098, 9.515, 7.44], [1.185, 0.235, 13.765], [4.385, 9.99, 12.676], [2.936, 9.624, 8.592], [5.341, 8.984, 8.329], [10.031, 4.957, 6.27], [1.564, 9.362, 14.593], [1.696, 6.51, 6.418], [1.607, 1.449, 11.189], [4.102, 8.467, 10.58], [2.914, 7.746, 12.775], [3.284, 7.019, 8.454], [5.412, 4.876, 8.325], [4.609, 0.822, 11.702], [0.713, 1.582, 9.828], [6.092, 4.839, 11.636], [1.871, 3.975, 7.008], [7.436, 3.728, 15.264], [6.883, 3.196, 6.044], [1.819, 2.95, 13.76], [7.339, 2.688, 16.507], [3.531, 8.483, 6.317], [0.5, 3.226, 14.828], [0.426, 2.668, 5.284], [4.23, 8.417, 12.17], [5.512, 3.273, 8.439], [0.095, 1.511, 8.272], [10.189, 6.482, 11.233], [7.898, 6.5, 12.331], [2.825, 4.088, 14.194], [3.786, 6.868, 15.34], [6.562, 4.777, 5.915], [5.924, 0.381, 10.816], [7.494, 0.216, 12.931], [9.088, 9.658, 9.215], [9.449, 0.382, 8.174], [4.343, 6.039, 6.239], [8.344, 2.953, 5.437], [7.434, 0.718, 11.427], [5.402, 2.943, 9.976], [5.521, 7.442, 12.449], [0.892, 5.282, 7.11], [4.426, 1.811, 6.197], [4.299, 2.592, 7.62], [5.72, 2.302, 5.349], [7.407, 1.755, 23.286], [0.342, 2.833, 19.373], [2.154, 0.612, 23.705], [0.584, 8.042, 19.646], [3.906, 1.762, 23.285], [5.554, 9.449, 20.055], [9.321, 10.384, 17.994], [2.151, 5.865, 23.713], [0.404, 3.015, 21.707], [9.154, 8.305, 23.655], [3.893, 6.36, 18.201], [9.18, 9.06, 19.84], [3.962, 2.661, 19.466], [5.659, 0.611, 23.709], [4.355, 3.909, 18.034], [9.05, 5.763, 16.506], [2.018, 1.645, 19.665], [7.436, 2.608, 19.706], [9.18, 1.492, 19.389], [0.402, 5.54, 21.899], [3.902, 7.015, 23.283], [2.187, 0.115, 18.337], [9.155, 9.673, 22.176], [5.758, 5.488, 18.665], [7.192, 8.222, 19.575], [2.077, 4.141, 19.831], [5.485, 0.124, 17.716], [0.198, 6.333, 18.707], [9.152, 5.863, 23.716], [0.403, 1.758, 23.286], [5.656, 9.676, 22.18], [5.784, 4.035, 20.111], [5.654, 5.867, 23.712], [5.781, 1.547, 19.403], [3.74, 9.295, 17.841], [2.277, 6.977, 19.95], [7.407, 0.29, 21.888], [5.654, 3.054, 23.66], [9.155, 3.05, 23.668], [2.153, 9.679, 22.177], [2.151, 8.306, 23.649], [0.403, 8.266, 21.696], [7.405, 7.012, 23.285], [0.403, 0.293, 21.89], [9.154, 4.422, 22.194], [7.414, 3.013, 21.707], [5.65, 8.308, 23.655], [2.212, 9.471, 20.039], [3.905, 8.267, 21.697], [5.804, 9.603, 15.848], [0.257, 5.134, 15.703], [1.941, 5.049, 16.847], [0.582, 9.256, 18.041], [5.386, 7.682, 16.174], [10.333, 3.822, 17.68], [7.409, 8.262, 21.699], [3.903, 5.54, 21.9], [0.587, 1.206, 17.424], [3.908, 0.293, 21.893], [5.654, 4.428, 22.19], [2.156, 3.053, 23.66], [3.76, 1.304, 17.897], [9.164, 4.08, 20.032], [7.394, 3.605, 17.92], [0.402, 7.014, 23.282], [7.001, 7.268, 15.01], [4.039, 8.006, 19.545], [9.153, 0.607, 23.706], [7.755, 6.309, 18.908], [7.406, 5.539, 21.899], [2.151, 4.426, 22.189], [3.906, 3.015, 21.703], [9.512, 8.142, 13.511], [9.194, 5.243, 18.419], [5.894, 7.896, 18.033], [0.958, 7.062, 15.423], [8.625, 1.63, 16.534], [10.394, 8.527, 15.135], [2.125, 5.601, 18.649], [1.097, 0.193, 12.143], [7.622, 9.398, 14.509], [2.428, 7.64, 14.463], [6.076, 1.711, 16.57], [2.238, 1.415, 14.205], [5.891, 5.6, 16.556], [7.395, 9.999, 18.264], [5.593, 6.816, 20.203], [9.151, 9.317, 16.179], [9.95, 5.571, 13.806], [10.314, 1.817, 15.827], [7.489, 5.554, 15.566], [3.867, 4.677, 16.02]]}, "structure_after_r2SCAN": {"cell_angstrom": [10.5, 10.5, 29.0], "elements": "O O O O O Si Si O Si Si Si Si O O O O O O Si O O O Si O Si Si O Si Si O O O O O O Si O O O O Si O O O O Si Si Si O O O Si Si Si O O O O O O O Si O O O Si O O Si Si O O Hf Hf O Hf Hf O Hf O O O O O Hf O O O O Hf O O Hf Hf Hf Hf Hf O Hf O O Hf Hf O O O O O O O O Hf O O Hf O Hf O O O O O Hf O O Hf O O O O O Hf O O O O Hf O Hf O O O Hf O O Ga O O O Ga Ga O Sm Ga O O O O O O O Ga Ga Sm", "tags": "11100010101011010011110001001100010111001110101101010011110111000111000021212112221112111112212111112221211122222222222121111112212221112112122211111111111111111111", "positions_angstrom": [[8.633, 10.434, 10.563], [1.718, 7.656, 10.228], [10.49, 0.161, 14.451], [3.056, 2.138, 5.406], [9.836, 2.84, 7.699], [6.588, 8.017, 8.656], [9.554, 6.483, 12.567], [6.633, 6.939, 7.452], [2.996, 8.236, 9.482], [5.746, 5.693, 6.964], [6.156, 3.25, 11.436], [9.728, 3.36, 6.145], [10.057, 8.307, 9.371], [5.114, 2.343, 12.39], [7.892, 8.933, 8.501], [3.281, 1.15, 10.881], [4.562, 0.267, 6.574], [6.863, 2.815, 7.639], [6.537, 6.518, 11.515], [1.273, 2.56, 11.987], [7.572, 2.427, 11.399], [6.449, 7.112, 10.007], [1.737, 2.535, 6.24], [1.404, 1.349, 7.316], [3.181, 6.99, 6.819], [0.356, 6.908, 9.78], [0.522, 5.616, 8.648], [4.098, 9.515, 7.44], [1.436, -0.027, 13.755], [4.436, 10.053, 12.656], [2.936, 9.624, 8.592], [5.341, 8.984, 8.329], [10.031, 4.957, 6.27], [1.901, 9.13, 14.637], [1.696, 6.51, 6.418], [1.664, 1.23, 11.116], [4.141, 8.508, 10.559], [3.049, 7.723, 12.71], [3.284, 7.019, 8.454], [5.412, 4.876, 8.325], [4.679, 0.871, 11.686], [0.749, 1.368, 9.787], [6.217, 4.885, 11.747], [1.871, 3.975, 7.008], [7.603, 3.007, 14.858], [6.883, 3.196, 6.044], [1.538, 2.765, 13.564], [7.369, 2.012, 16.107], [3.531, 8.483, 6.317], [0.216, 2.841, 14.55], [0.426, 2.668, 5.284], [4.308, 8.491, 12.143], [5.512, 3.273, 8.439], [0.095, 1.511, 8.272], [10.346, 6.229, 11.153], [8.044, 6.84, 11.994], [2.256, 4.156, 13.911], [3.987, 6.193, 14.951], [6.562, 4.777, 5.915], [5.998, 0.442, 10.817], [7.593, 0.241, 12.934], [9.104, 9.644, 9.214], [9.449, 0.382, 8.174], [4.343, 6.039, 6.239], [8.344, 2.953, 5.437], [7.512, 0.753, 11.442], [5.464, 3.011, 9.998], [5.66, 7.579, 12.452], [0.892, 5.282, 7.11], [4.426, 1.811, 6.197], [4.299, 2.592, 7.62], [5.72, 2.302, 5.349], [7.523, 0.952, 22.874], [0.475, 2.011, 19.044], [2.27, -0.192, 23.294], [0.703, 7.286, 19.218], [4.022, 0.959, 22.874], [5.666, 8.659, 19.676], [9.374, 9.664, 17.706], [2.267, 5.062, 23.302], [0.52, 2.212, 21.295], [9.27, 7.502, 23.243], [4.048, 5.587, 17.798], [9.303, 8.303, 19.43], [4.087, 1.919, 19.054], [5.775, -0.192, 23.297], [4.491, 3.16, 17.611], [9.204, 5.062, 16.256], [2.176, 0.851, 19.343], [7.532, 1.862, 19.291], [9.265, 0.742, 19.118], [0.518, 4.737, 21.487], [4.018, 6.212, 22.871], [2.306, -0.636, 17.97], [9.271, 8.87, 21.765], [5.917, 4.726, 18.213], [7.297, 7.454, 19.172], [2.229, 3.343, 19.465], [5.567, -0.562, 17.234], [0.332, 5.538, 18.36], [9.268, 5.06, 23.304], [0.519, 0.955, 22.874], [5.771, 8.873, 21.768], [5.887, 3.27, 19.702], [5.77, 5.064, 23.301], [5.888, 0.794, 18.947], [3.874, 8.585, 17.464], [2.415, 6.229, 19.558], [7.522, -0.513, 21.476], [5.769, 2.25, 23.248], [9.271, 2.247, 23.257], [2.269, 8.876, 21.765], [2.267, 7.503, 23.237], [0.519, 7.463, 21.284], [7.521, 6.209, 22.874], [0.519, -0.51, 21.479], [9.27, 3.619, 21.782], [7.529, 2.21, 21.295], [5.766, 7.504, 23.243], [2.302, 8.691, 19.627], [4.021, 7.464, 21.285], [5.936, 8.882, 15.425], [0.466, 4.732, 15.402], [2.092, 4.356, 16.58], [0.698, 8.502, 17.584], [5.676, 6.908, 15.708], [10.468, 2.992, 17.328], [7.525, 7.459, 21.287], [4.019, 4.736, 21.488], [0.635, 0.524, 17.251], [4.023, -0.51, 21.481], [5.77, 3.624, 21.779], [2.272, 2.25, 23.249], [3.825, 0.592, 17.471], [9.276, 3.318, 19.629], [7.447, 2.911, 17.537], [0.518, 6.211, 22.871], [7.273, 6.547, 14.589], [4.184, 7.238, 19.125], [9.269, -0.197, 23.295], [7.888, 5.559, 18.566], [7.522, 4.736, 21.487], [2.267, 3.623, 21.778], [4.022, 2.212, 21.292], [9.918, 7.915, 13.309], [9.308, 4.471, 18.062], [6.039, 7.122, 17.594], [1.123, 6.673, 15.16], [8.617, 0.929, 16.32], [10.669, 8.267, 15.011], [2.31, 4.83, 18.346], [1.34, -0.056, 12.115], [7.77, 8.85, 14.018], [2.653, 7.286, 14.376], [6.076, 1.072, 16.099], [2.31, 1.368, 14.08], [6.104, 4.85, 16.077], [7.448, 9.293, 17.904], [5.718, 6.048, 19.775], [9.145, 8.711, 15.882], [9.584, 5.272, 13.661], [10.311, 1.527, 15.82], [7.844, 4.839, 15.031], [4.015, 3.929, 15.568]]}, "notes_on_the_results": {"known_limit": "Where our DFT code holds a lanthanide's 4f shell in the core, it uses pslibrary's PAW files with an added f projector. That projector was set by agreement with VASP, so a repeat in VASP isn't wholly independent. "}, "run_times": ["melt and quench of 2 cells with the learned potential PET-MAD, 64 runs (164 atoms): 2,119 to 5,181 s each on 4 vCPUs (AMD EPYC, Intel Xeon).", "r²SCAN relaxation in our DFT code, 128 runs (164 atoms): 123 to 855 s each on 16 vCPUs (AMD EPYC, Intel Xeon).", "HSE06 single point in our DFT code, 4 runs (164 atoms): 440 to 937 s each on 16 vCPUs (AMD EPYC, Intel Xeon)."]}